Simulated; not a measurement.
{"formula": "BaN", "space_group": "C2/m", "property": "relaxed structure and formation energy", "method": {"name": "r²SCAN+rVV10", "program": "dft", "known_error": "On compounds with a large volume per atom in our tests, it missed measured formation enthalpies by 0.06 eV per atom and volumes by 1.7% on average. Its competing phases and elements may have used any of our builds. Put on one zero, their energies agreed within 0.13 meV per atom in nine of ten, but about one magnetic run in fifty ended in another state."}, "notes": ["A learned potential took the relaxation's first steps, and DFT finished it. No distortion of lower symmetry was looked for, except any that an order of spins or orbitals brings, so the crystal may be unstable against one.", "The hull is built from a list of measured and predicted phases of these elements, in the same method. Most of those were relaxed by a learned potential and then loosely by DFT, which in a few left the potential's cell as it was.", "A label such as Ba1 counts that element's sites, in the structure's order.", "The formation energy is relative to bcc Ba and N₂ molecules.", "Its gap is called direct or indirect in the zone of the magnetic cell, which is twice as large as the crystal's primitive cell and folds its bands.", "r²SCAN+rVV10 can choose the wrong magnetic order, or give one to a crystal that really has none."], "caution": "Some of these results are doubtful; see the notes after them.", "values": {"formation_energy_eV_per_atom": -0.688, "energy_above_hull_meV_per_atom": 22, "cohesive_energy_eV_per_atom": 4.2, "band_gap_eV": 0.66, "gap_is_direct": false, "least_direct_gap_eV": 0.76, "density_g_per_cm3": 5.24, "volume_Å3_per_atom": 23.98, "magnetic_order": "antiferromagnetic", "kind_of_order_is_decided_in_this_method": true, "net_moment_μB_per_formula_unit": 0.0, "dimensions_of_bonding": 3, "is_polar": false, "nearest_neighbours_Å": {"N–N": 1.23, "Ba–N": 2.64}, "neighbours": {"Ba1": "7 N at 2.66 to 3.02 Å", "Ba2": "4 N (2 at 2.64, 1 at 2.83 and 1 at 2.85 Å) [BaN₄, with angles of 91, 97 and 177°]", "N1": "6 Ba at 2.64 to 2.85 Å", "N2": "1 N at 1.23 Å and 5 Ba (1 at 2.83, 2 at 2.96 and 2 at 3.02 Å)"}, "shortest_distances_of_other_pairs_Å": {"Ba–Ba": 3.77}, "lowest_mixture_of_other_formulas": [{"formula": "Ba12N7", "space_group": "P2/m", "share_of_atoms": 0.559, "formation_energy_eV_per_atom": -0.672, "structure_is_from": "our own calculations"}, {"formula": "BaN2", "space_group": "C2/c", "share_of_atoms": 0.441, "formation_energy_eV_per_atom": -0.758, "structure_is_from": "the Materials Project"}], "energy_above_that_mixture_meV_per_atom": 22}, "structure": {"cell": {"a": 14.244, "b": 3.953, "c": 6.813, "beta": 91.01}, "sites": [["Ba", "4i", 0.1443, 0, 0.4104], ["Ba", "4i", 0.3577, 0, 0.0912], ["N", "4i", 0.238, 0, 0.7521], ["N", "4i", 0.4846, 0, 0.4151]], "relaxed_in": "r²SCAN+rVV10", "before_relaxation": {"source": "a guess, made by putting other elements into another crystal's structure, and relaxing or resizing it with learned potentials", "space_group": "C2/m", "cell": {"a": 14.211, "b": 3.972, "c": 7.112, "beta": 93.61}, "sites": [["Ba", "4i", 0.1439, 0, 0.4038], ["Ba", "4i", 0.3543, 0, 0.108], ["N", "4i", 0.2437, 0, 0.7501], ["N", "4i", 0.4792, 0, 0.4236]]}}, "notes_on_the_results": {"notes": ["Through its 7 N, Ba1 shares faces with 3 Ba, edges with 7 Ba, and corners with 7 Ba. Through its 4 N, Ba2 shares edges with 5 Ba, and corners with 9 Ba (Ba–N–Ba 88 to 175°).", "Only estimates put some other structures of this formula higher, so one may still be lower. They rest partly on a stored DFT result in the DFT code's r²SCAN, shifted by a fit to the scale of the DFT code's r²SCAN+rVV10, and partly on a structure that a learned potential relaxed, and DFT didn't.", "Where a spin is spread over several atoms, as here, the gap in r²SCAN+rVV10 was typically about half of HSE06's in our tests."]}, "run_times": {"relaxation_and_ground_state": ["The learned potential PET-MAD, first guess at the structure, which DFT may not use (8 atoms): 10 s on 4 vCPUs (Intel Xeon).", "r²SCAN+rVV10 single point, 2 runs (8 atoms): 8 s (48 k-points, spin-polarised) and 8 s (162 k-points, light settings) on 4 vCPUs (AMD EPYC).", "r²SCAN+rVV10 single point, 11 runs (spin-polarised): from 4 s (8 atoms, 200 k-points, light settings) to 14 s (8 atoms, 480 k-points) on 16 vCPUs (AMD EPYC), summing to 99 s.", "r²SCAN+rVV10 relaxation, 4 runs (spin-polarised): from 15 s (16 atoms, 60 k-points, 5 steps) to 33 s (8 atoms, 480 k-points, 8 steps) on 16 vCPUs (AMD EPYC), summing to 84 s.", "r²SCAN+rVV10 single point with band energies, 2 runs (16 atoms, 96 k-points, spin-polarised): 16 s (bands at 44 k-points) and 35 s (bands at 203 k-points) on 16 vCPUs (AMD EPYC).", "Together these used 64 vCPU-minutes."]}}